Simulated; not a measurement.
{"formula": "C10H9BrN4OS", "space_group": "P-1", "property": "electric field gradients and quadrupole couplings", "method": {"name": "r²SCAN+rVV10", "program": "dft", "known_error": "In our tests on 74 crystals, 83 quadrupole couplings of various elements lay typically 10% from the measured ones, and within 25% four times in five, though small ones can be far off."}, "notes": ["The gradients are for atoms at rest. Vzz is the tensor's principal value of largest size. A coupling is the size of eQVzz/h, for the isotope's tabulated quadrupole moment Q (Stone, IAEA, INDC(NDS)-0833, 2021). A site's number counts its element's sites in the structure's order.", "Our tests had no ²H, and no ¹⁴N in a molecule. Where water or a CH₃, NH₃ or NH₄ group turns, a measured coupling is an average, and can be far smaller.", "The remaining notes are on the crystal's structure and ground state.", "In a crystal of molecules, the gap in r²SCAN+rVV10 was typically 35 to 45% narrower than by G₀W₀ in our tests."], "caution": "Some of these results are doubtful; see the notes after them.", "values": {"sites": {"C1": {"Vzz_1e21_V_per_m2": -2.47, "asymmetry": 0.13}, "C2": {"Vzz_1e21_V_per_m2": 4.41, "asymmetry": 0.35}, "C3": {"Vzz_1e21_V_per_m2": 1.16, "asymmetry": 0.6}, "C4": {"Vzz_1e21_V_per_m2": 2.72, "asymmetry": 0.19}, "C5": {"Vzz_1e21_V_per_m2": -3.48, "asymmetry": 0.3}, "C6": {"Vzz_1e21_V_per_m2": -1.57, "asymmetry": 0.14}, "C7": {"Vzz_1e21_V_per_m2": -2.96, "asymmetry": 0.87}, "C8": {"Vzz_1e21_V_per_m2": 2.28, "asymmetry": 0.21}, "C9": {"Vzz_1e21_V_per_m2": 1.37, "asymmetry": 0.45}, "C10": {"Vzz_1e21_V_per_m2": 3.26, "asymmetry": 0.21}, "H1": {"Vzz_1e21_V_per_m2": 2.54, "asymmetry": 0.06, "isotope": "2H", "quadrupole_coupling_size_MHz": 0.175, "highest_NQR_line_MHz": 0.134}, "H2": {"Vzz_1e21_V_per_m2": 3.12, "asymmetry": 0.15, "isotope": "2H", "quadrupole_coupling_size_MHz": 0.215, "highest_NQR_line_MHz": 0.17}, "H3": {"Vzz_1e21_V_per_m2": 2.79, "asymmetry": 0.08, "isotope": "2H", "quadrupole_coupling_size_MHz": 0.193, "highest_NQR_line_MHz": 0.148}, "H4": {"Vzz_1e21_V_per_m2": 2.85, "asymmetry": 0.07, "isotope": "2H", "quadrupole_coupling_size_MHz": 0.197, "highest_NQR_line_MHz": 0.151}, "H5": {"Vzz_1e21_V_per_m2": 2.77, "asymmetry": 0.04, "isotope": "2H", "quadrupole_coupling_size_MHz": 0.191, "highest_NQR_line_MHz": 0.145}, "H6": {"Vzz_1e21_V_per_m2": 2.8, "asymmetry": 0.04, "isotope": "2H", "quadrupole_coupling_size_MHz": 0.193, "highest_NQR_line_MHz": 0.147}, "H7": {"Vzz_1e21_V_per_m2": 2.78, "asymmetry": 0.05, "isotope": "2H", "quadrupole_coupling_size_MHz": 0.192, "highest_NQR_line_MHz": 0.147}, "H8": {"Vzz_1e21_V_per_m2": 2.69, "asymmetry": 0.21, "isotope": "2H", "quadrupole_coupling_size_MHz": 0.186, "highest_NQR_line_MHz": 0.149}, "H9": {"Vzz_1e21_V_per_m2": 2.73, "asymmetry": 0.05, "isotope": "2H", "quadrupole_coupling_size_MHz": 0.189, "highest_NQR_line_MHz": 0.144}, "O": {"Vzz_1e21_V_per_m2": 14.0, "asymmetry": 0.49, "isotope": "17O", "quadrupole_coupling_size_MHz": 8.65, "highest_NQR_line_MHz": 2.49}, "N1": {"Vzz_1e21_V_per_m2": -7.76, "asymmetry": 0.49, "isotope": "14N", "quadrupole_coupling_size_MHz": 3.83, "highest_NQR_line_MHz": 3.35}, "N2": {"Vzz_1e21_V_per_m2": 9.72, "asymmetry": 0.64, "isotope": "14N", "quadrupole_coupling_size_MHz": 4.8, "highest_NQR_line_MHz": 4.37}, "N3": {"Vzz_1e21_V_per_m2": -8.32, "asymmetry": 0.96, "isotope": "14N", "quadrupole_coupling_size_MHz": 4.11, "highest_NQR_line_MHz": 4.07}, "N4": {"Vzz_1e21_V_per_m2": -7.06, "asymmetry": 0.82, "isotope": "14N", "quadrupole_coupling_size_MHz": 3.49, "highest_NQR_line_MHz": 3.33}, "S": {"Vzz_1e21_V_per_m2": 22.3, "asymmetry": 0.34, "isotope": "33S", "quadrupole_coupling_size_MHz": 37.4, "highest_NQR_line_MHz": 19.1}, "Br": {"Vzz_1e21_V_per_m2": 74.9, "asymmetry": 0.04, "Vzz_axis": "towards a neighbouring C", "isotope": "79Br", "quadrupole_coupling_size_MHz": 559, "highest_NQR_line_MHz": 280}}}, "structure": {"cell": {"a": 6.732, "b": 6.957, "c": 12.339, "alpha": 82.98, "beta": 87.71, "gamma": 82.46}, "sites": [["C", "2i", 0.0614, 0.2292, 0.4798], ["C", "2i", 0.0857, 0.2449, 0.7506], ["C", "2i", 0.1628, 0.1595, 0.8543], ["C", "2i", 0.1937, 0.2847, 0.9322], ["C", "2i", 0.1969, 0.9543, 0.8828], ["C", "2i", 0.2221, 0.6758, 0.4291], ["C", "2i", 0.2531, 0.2058, 0.0352], ["C", "2i", 0.2561, 0.88, 0.9884], ["C", "2i", 0.2704, 0.1433, 0.4624], ["C", "2i", 0.2829, 0.004, 0.0641], ["H", "2i", 0.0489, 0.4034, 0.7362], ["H", "2i", 0.1214, 0.8971, 0.744], ["H", "2i", 0.1678, 0.4414, 0.9092], ["H", "2i", 0.2802, 0.7234, 0.0099], ["H", "2i", 0.3021, 0.1383, 0.3756], ["H", "2i", 0.2969, -0.0029, 0.5069], ["H", "2i", 0.3285, 0.9436, 0.1459], ["H", "2i", 0.3571, 0.5515, 0.5787], ["H", "2i", 0.373, 0.2299, 0.4954], ["O", "2i", 0.1711, 0.8263, 0.8139], ["N", "2i", 0.0277, 0.7658, 0.4182], ["N", "2i", 0.0587, 0.135, 0.676], ["N", "2i", 0.0632, 0.6851, 0.5949], ["N", "2i", 0.2351, 0.6287, 0.538], ["S", "2i", 0.3987, 0.6447, 0.331], ["Br", "2i", 0.2993, 0.3687, 0.1422]], "relaxed_in": "r²SCAN+rVV10", "starting_structure": "a measured one from the Crystallography Open Database"}, "ground_state": {"method": "r²SCAN+rVV10", "program": "dft", "energy_above_hull_meV_per_atom": 306, "magnetic_order": "none"}, "notes_on_the_results": {"notes": ["By Löwdin's projections, Br's p orbital along the axis of Vzz holds 1.19 electrons, and the two across it 1.94 each on average. These counts move charge from anions to cations, so they compare only between sites with like neighbours, and to about 0.03 electron. In our tests such counts followed large changes of a gradient, but not always those of about 10%.", "Where the asymmetry is near 1, Vzz's sign and axis say little.", "The remaining notes are on the crystal's structure and ground state.", "Its volume ends 5% smaller than in the measured structure from which it began. The calculation leaves out thermal and zero-point expansion."]}, "run_times": {"this_property": ["r²SCAN+rVV10 single point with electric field gradients (52 atoms, 90 k-points): 26 s on 16 vCPUs (AMD EPYC).", "r²SCAN+rVV10 single point (52 atoms, 90 k-points): 38 s on 16 vCPUs (AMD EPYC).", "Together these used 17 vCPU-minutes."]}}